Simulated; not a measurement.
{"formula": "BaAu2Se2", "space_group": "I4_1/amd", "property": "Seebeck coefficient against doping and temperature", "of": {"carriers": "holes"}, "method": {"name": "Boltzmann equation at a constant relaxation time, on r²SCAN's bands with spin–orbit coupling and without rVV10", "program": "The DFT code and BoltzTraP2 26.3.1", "known_error": "In our only tests with gaps over 1 eV in r²SCAN, on three oxides and TiCoSb, whose gaps reach 2.2 eV, it fell short of all 14 measured coefficients, typically by a third."}, "notes": ["BoltzTraP2 interpolated the bands from 131 k-points that symmetry leaves distinct, and misses further points near the edges by about 1 meV.", "Each mass is that of one parabolic band with as many holes and the same conductivity or Seebeck coefficient.", "The values without an axis are for grains of all orientations side by side.", "While one sign of carrier conducts, the coefficient depends on how the relaxation time changes with energy, and not on its length. The second set of values has scattering in proportion to the density of states, which in doped crystals missed measurements by more, nearly always falling short, and sometimes had the wrong sign.", "The highest power factor is sought among the dopings of 10¹⁷ to 10²¹ per cm³ that give the coefficient the carriers' own sign, and leave the Fermi level within 0.5 eV of the gap.", "Doping only moves the Fermi level in the static crystal's bands, which is crude at 10²¹ per cm³. Phonon drag and polarons are left out, and whether the crystal can be so doped or so heated isn't calculated.", "The remaining notes are on the crystal's structure and ground state.", "The gap in r²SCAN+rVV10 is typically 20 to 30% too narrow, by our tests."], "caution": "Some of these results are doubtful; see the notes after them.", "structure": {"origin_choice": 2, "cell": {"a": 6.562, "c": 13.436}, "sites": [["Ba", "4a", 0, 0.75, 0.125], ["Au", "8d", 0, 0, 0.5], ["Se", "8e", 0, 0.25, 0.1169]], "relaxed_in": "r²SCAN+rVV10", "starting_structure": "a calculated one, made by putting other elements into a structure from the Materials Project or the Crystallography Open Database and relaxing it with the learned potential PET-OMat"}, "values": {"net_doping_per_cm3": [1e+18, 1e+19, 1e+20, 1e+21], "seebeck_coefficient_microvolt_per_K": {"300 K": [560, 363, 180, 50], "600 K": [653, 455, 261, 90], "900 K": [701, 503, 307, 124]}, "seebeck_coefficient_with_scattering_by_density_of_states_microvolt_per_K": {"300 K": [490, 295, 126, 33], "600 K": [595, 397, 208, 56], "900 K": [648, 450, 256, 78]}, "seebeck_coefficient_by_axis_microvolt_per_K": {"a": {"300 K": [568, 371, 186, 51], "600 K": [658, 460, 266, 92], "900 K": [705, 507, 310, 125]}, "c": {"300 K": [519, 323, 139, 29], "600 K": [606, 409, 216, 70], "900 K": [667, 470, 276, 119]}}, "conductivity_over_relaxation_time_1e18_per_ohm_m_s": {"300 K": [0.037, 0.37, 3.5, 28], "600 K": [0.032, 0.32, 3.1, 26], "900 K": [0.028, 0.28, 2.7, 23]}, "conductivity_over_relaxation_time_by_axis_1e18_per_ohm_m_s": {"a": {"300 K": [0.046, 0.46, 4.6, 40], "600 K": [0.043, 0.43, 4.2, 37], "900 K": [0.038, 0.38, 3.8, 32]}, "c": {"300 K": [0.018, 0.18, 1.5, 5.7], "600 K": [0.011, 0.11, 0.99, 5.4], "900 K": [0.0079, 0.079, 0.74, 5.0]}}, "undoped_seebeck_coefficient_microvolt_per_K": {"900 K": -381}, "undoped_seebeck_coefficient_with_scattering_by_density_of_states_microvolt_per_K": {"900 K": -785}, "undoped_seebeck_coefficient_by_axis_microvolt_per_K": {"a": {"900 K": -84}, "c": {"900 K": -870}}, "undoped_conductivity_over_relaxation_time_1e18_per_ohm_m_s": {"900 K": 0.00056}, "undoped_conductivity_over_relaxation_time_by_axis_1e18_per_ohm_m_s": {"a": {"900 K": 0.00052}, "c": {"900 K": 0.00063}}, "undoped_carriers_of_each_sign_per_cm3": {"900 K": 6000000000000000.0}, "fermi_level_below_the_valence_band_top_eV": {"300 K": [-0.1, -0.04, 0.03, 0.19], "600 K": [-0.26, -0.14, -0.02, 0.18], "900 K": [-0.45, -0.27, -0.09, 0.15]}, "conductivity_mass_in_electron_masses": {"300 K": [0.76, 0.76, 0.8, 0.99], "600 K": [0.87, 0.87, 0.89, 1.1], "900 K": [1.0, 1.0, 1.0, 1.2]}, "seebeck_mass_in_electron_masses": {"300 K": [1.7, 1.7, 1.7, 1.7], "600 K": [1.7, 1.7, 1.7, 1.6], "900 K": [1.7, 1.7, 1.7, 1.6]}, "highest_power_factor_over_relaxation_time_1e10_W_per_m_K2_s": {"300 K": 12, "600 K": 28, "900 K": 39}, "doping_at_that_power_factor_per_cm3": {"300 K": 2e+20, "600 K": 4e+20, "900 K": 5e+20}, "seebeck_coefficient_at_that_power_factor_microvolt_per_K": {"300 K": 135, "600 K": 159, "900 K": 170}, "gap_of_these_bands_eV": 1.59}, "ground_state": {"method": "r²SCAN+rVV10", "program": "dft", "energy_above_hull_meV_per_atom": 22, "magnetic_order": "none"}, "notes_on_the_results": {"notes": ["The bands have a gap of 1.59 eV, against a gap of 1.67 eV without spin–orbit coupling.", "Within 0.3 eV of their top, the valence bands have maxima at the zone-boundary point k = (0, 0, 1) (one valley, shared by 2 bands), at Γ (one valley, 0.01 eV lower) and at Γ (one valley, 0.11 eV lower). Here k is in the reciprocal axes of the conventional cell. Valleys with a barrier of under 15 meV between them count as one.", "The undoped values hang on the gap, and the coefficient above all on the assumption that electrons and holes have the same relaxation time. At 900 K they hold only for a perfect crystal, since a real one's defects can outnumber so few carriers. At 900 K the coefficient can be tens of μV/K off, since the sums count no state over 18 kT from the Fermi level. At 300 and 600 K the gap is too wide for the sums to give them."]}, "run_times": {"this_property": ["r²SCAN single point, 2 runs (10 atoms): 8 s (32 k-points) and 13 s (147 k-points) on 4 vCPUs (AMD EPYC).", "r²SCAN single point with band energies, 2 runs (10 atoms, 32 k-points): 6 s (bands at 3 k-points) and 15 s (bands at 40 k-points) on 4 vCPUs (AMD EPYC).", "r²SCAN+SOC single point with band energies, 3 runs (10 atoms, 32 k-points): from 19 s (bands at 20 k-points) to 39 s (bands at 68 k-points) on 16 vCPUs (Intel Xeon), summing to 89 s.", "BoltzTraP2, band interpolation and Boltzmann transport (10 atoms, 9 bands, 131 irreducible k-points): 3 s on 4 vCPUs (Intel Xeon).", "BoltzTraP2, band interpolation and search for valleys (10 atoms, 9 bands, 131 irreducible k-points): 2 s on 4 vCPUs (Intel Xeon).", "Together these used 27 vCPU-minutes."]}}